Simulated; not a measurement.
{"material": "Hf0.5Zr0.5O2 with La on 12.5% of the cation sites, Ti on 6.25% of the cation sites and compensating vacancies on 3.12% of the O sites, stress-free", "series": ["Hf0.5Zr0.5O2 with 4 X on cation sites, 2 Ti on cation sites and 2 anion vacancies, in a cell of 32 formula units, stress-free: the element X changes", "Hf0.5Zr0.5O2 with 4 La on cation sites, 2 X on cation sites and 2 anion vacancies, in a cell of 32 formula units, stress-free: the element X changes", "Hf0.5Zr0.5O2 with 2n La on cation sites, n Ti on cation sites and n anion vacancies, in a cell of 32 formula units, stress-free: the number n changes", "Fluorite oxides with 4 La on cation sites, 2 Ti on cation sites and 2 anion vacancies, in a cell of 32 formula units, stress-free: the host changes"], "method": "Plane-wave PAW DFT in our DFT code, with static nuclei, in a neutral periodic cell of 32 formula units, Hf13Zr13La4Ti2O62. Structures were searched with the learned potential PET-MAD, which also proposed the steps, and relaxed on r²SCAN+rVV10's forces at the k-point (¼, ¼, ¼). Values in r²SCAN, PBEsol and LDA are each relaxed again in that functional, on its own lattice, and HSE06's are single points on the r²SCAN+rVV10 structures. Energies, gaps and charges are taken on four k-points that include Γ, after a search for lower electronic states, which also tries spin in the main method, and in the others if the gap is narrow. A gap is between the last filled and the first empty level there, a defect's included. The smooth cutoff is centred at 570 eV, or 510 eV in HSE06. The cell's edges are free and its angles held. The polar phase's long axis is a, its polar and spacer layers alternate along b, and its polar axis is c. Space groups are those of the pure oxides. The starting state was tested for a plateau by relaxing its atoms further, towards 0.001 eV/Å, and then its cell if they moved, and any fall of over 0.5 meV per formula unit was kept. The reversed states and any minimum on a route weren't tested so. The cations are in one fixed quasi-random arrangement. Coordinations are Hoppe's effective ones, with their weighted bond lengths. The dopants' and vacancies' sites aren't searched again in the reversed state, so it can differ in energy. Uniform reversal is a climbing elastic band on which the rows of anions along c are held in step, as is the ions' net shift along a and b. The atoms are otherwise free. A barrier is its top over the starting state. That top wasn't tested for a second unstable direction, so a lower way may lie beside it. The polarisation is half the charge that a reversal moves along c, by Berry phases. Those phases, and the images' and the reversed state's energies, are at (¼, ¼, ¼). The steepest slope is the field along c at which the band's own path would run downhill throughout. Nothing is relaxed in a field, so it only estimates the intrinsic coercive field. Real films switch by nuclei and moving walls, at lower fields. The free path holds no atoms, and its barrier depends on the cell's size. It was searched with PET-MAD, on which its way between the saddles rests. The other methods have only the saddle that is highest in the main one.", "known_errors": ["The checks against measurements give mean differences, for r²SCAN+rVV10 unless another method is named. Our marks were set beforehand. A value's is in brackets, and changes between compositions or stresses have to be within 50% of their size, with 80% going the right way.", "The polarisation by the tetragonal route, against spontaneous ones inferred from Y-doped HfO2 films: 12% off on 3 values (mark 20%). This met our marks.", "That polarisation, against √3 times the remanent one of (111) HfO2 films with Ce, Y or Zr: 2.1 times as large on 5 values (mark 20%); the changes are 46% off; 2 of 2 go the right way. This missed our marks. A remanent value counts only the part of a film that is polar and switches.", "The steepest slope of a uniform reversal's energy against its polarisation, on the route where it's least, against the coercive fields along c of (111) HfO2 films with Ce, Y or Zr: 7.7 times as large on 5 values (mark 50%). This missed our marks. Films switch by nuclei and moving walls.", "Barriers have no measured values. Other dopants weren't checked, nor the effects of vacancies or strain.", "VASP's r²SCAN+rVV10 differs by 4% on 22 barriers (of 74 meV per formula unit on average).", "In undoped crystals, on 24 barriers (of 106 meV per formula unit on average), the differences from the RPA are 5% for r²SCAN+rVV10, 7% for r²SCAN, 5% for PBEsol, 9% for LDA and 12% for HSE06.", "The free path is searched twice, the second time harder, and the lower sound one is kept. ", "Our DFT code warns that the Berry phases' mesh is coarse, but 2×2×4 k-points changed 15 polarisations by 0.3% at most.", "Another quasi-random arrangement of the dopants changed 48 uniform barriers by 11% on average, and 37 meV per formula unit at most."], "doubts": ["Some of these results are doubtful; see the notes after them."], "starting_state": {"r²SCAN+rVV10": {"a_b_c_A": [5.273, 5.128, 5.145], "volume_per_cation_site_A3": 34.78, "by_element": {"La": {"coordination": 6.9, "bond_A": 2.415, "bader_charge_e": 2.15}, "Hf": {"coordination": 6.6, "bond_A": 2.13, "bader_charge_e": 2.72}, "Zr": {"coordination": 6.2, "bond_A": 2.133, "bader_charge_e": 2.67}, "Ti": {"coordination": 4.9, "bond_A": 1.93, "bader_charge_e": 2.31}, "O": {"coordination": 3.1, "bond_A": 2.125, "bader_charge_e": -1.34}}, "mean_anion_shifts_from_fluorite_A": {"tetragonal_along_a": 0.315, "polar_along_c": 0.215, "antipolar_along_c": 0.236}}, "gap_eV": {"r²SCAN+rVV10": 3.15, "HSE06": 4.42}}, "uniform_reversal": {"by the tetragonal structure": {"motion": "The threefold oxygens go back through their fluorite sites, and the same layers end polar.", "no_band_to_a_reversed_state": "In r²SCAN+rVV10 the reversed state relaxed to a structure nearer to the tetragonal phase. It ended 0.40 Å rms from the pure tetragonal phase, with 6 atoms over 0.7 Å from its sites, and 16% of the way to the antipolar phase.", "r²SCAN+rVV10": {"tetragonal_minimum": "a distorted one, in which only 26% of the Hf and Zr that could have eight bonds keep them", "anions'_mean_travel_against_the_cations_A": 0.206, "effective_charge_of_an_anion_over_that_travel_e": -2.03, "images": {"charge_switched_uC_per_cm2": [0.0, 4.4, 8.8, 14.1, 30.9, 37.4], "energy_meV_per_formula_unit": [0.0, 8.2, 24.2, 30.7, 22.4, 7.0, -1.7], "largest_force_left_eV_per_A": 0.03}}, "top": {"r²SCAN+rVV10": {"a_b_c_A": [5.249, 5.136, 5.138], "volume_per_cation_site_A3": 34.62, "by_element": {"La": {"coordination": 7.4, "bond_A": 2.435, "bader_charge_e": 2.16}, "Hf": {"coordination": 6.3, "bond_A": 2.122, "bader_charge_e": 2.72}, "Zr": {"coordination": 6.2, "bond_A": 2.132, "bader_charge_e": 2.68}, "Ti": {"coordination": 5.1, "bond_A": 1.945, "bader_charge_e": 2.32}, "O": {"coordination": 3.0, "bond_A": 2.123, "bader_charge_e": -1.35}}, "mean_anion_shifts_from_fluorite_A": {"tetragonal_along_a": 0.282, "polar_along_c": 0.129, "antipolar_along_c": 0.12}}, "gap_eV": {"r²SCAN+rVV10": 3.07, "HSE06": 4.33}}}, "with the layers changing roles": {"motion": "The spacer layers turn polar as the polar ones turn into spacers. Halfway is the Pbcn structure, or the tetragonal one where the antipolar shift vanishes.", "barrier_meV_per_formula_unit": {"r²SCAN+rVV10": 40.9, "r²SCAN": 43.0, "PBEsol": 38.9, "LDA": 36.7, "HSE06": 44.5}, "polarisation_uC_per_cm2": {"r²SCAN+rVV10": 40.3, "r²SCAN": 38.6, "PBEsol": 40.0, "LDA": 40.6}, "steepest_slope_as_a_field_there_and_back_MV_per_cm": {"r²SCAN+rVV10": [11.0, 3.0], "r²SCAN": [12.2, 1.8], "PBEsol": [10.9, 1.9], "LDA": [9.5, 3.8]}, "reversed_state's_energy_meV_per_formula_unit": {"r²SCAN+rVV10": 35.4, "r²SCAN": 38.8, "PBEsol": 35.8, "LDA": 33.3}, "antipolar_shift_near_halfway_A": {"r²SCAN+rVV10": 0.04, "r²SCAN": 0.04, "PBEsol": 0.02, "LDA": 0.03}, "r²SCAN+rVV10": {"anions'_mean_travel_against_the_cations_A": 0.457, "effective_charge_of_an_anion_over_that_travel_e": -1.98, "images": {"charge_switched_uC_per_cm2": [0.0, 0.3, 1.0, 2.6, 5.6, 10.5, 16.8, 25.8, 40.3, 53.6, 64.1, 72.7, 80.5], "energy_meV_per_formula_unit": [0.0, 0.1, 0.2, 1.6, 6.7, 18.1, 29.7, 33.8, 34.7, 37.4, 40.8, 39.4, 35.4], "largest_force_left_eV_per_A": 0.04}}, "top": {"r²SCAN+rVV10": {"a_b_c_A": [5.252, 5.134, 5.127], "volume_per_cation_site_A3": 34.56, "by_element": {"La": {"coordination": 7.1, "bond_A": 2.412, "bader_charge_e": 2.14}, "Hf": {"coordination": 6.2, "bond_A": 2.121, "bader_charge_e": 2.72}, "Zr": {"coordination": 6.4, "bond_A": 2.145, "bader_charge_e": 2.68}, "Ti": {"coordination": 5.4, "bond_A": 1.966, "bader_charge_e": 2.34}, "O": {"coordination": 3.1, "bond_A": 2.134, "bader_charge_e": -1.35}}, "mean_anion_shifts_from_fluorite_A": {"tetragonal_along_a": 0.289, "polar_along_c": -0.146, "antipolar_along_c": 0.114}}, "gap_eV": {"r²SCAN+rVV10": 3.15, "HSE06": 4.36}}}, "across the cation planes": {"motion": "The threefold oxygens go on through a plane of cations, by the Pbcm structure. That moves charge the opposite way to the other two routes.", "barrier_meV_per_formula_unit": {"r²SCAN+rVV10": 180.5, "r²SCAN": 188.3, "PBEsol": 175.7, "LDA": 178.1, "HSE06": 200.0}, "polarisation_uC_per_cm2": {"r²SCAN+rVV10": 74.7, "r²SCAN": 75.4, "PBEsol": 75.0, "LDA": 76.8}, "steepest_slope_as_a_field_there_and_back_MV_per_cm": {"r²SCAN+rVV10": [20.9, 39.1], "r²SCAN": [21.7, 37.0], "PBEsol": [21.0, 37.8]}, "reversed_state's_energy_meV_per_formula_unit": {"r²SCAN+rVV10": 17.3, "r²SCAN": 17.2, "PBEsol": 16.7, "LDA": 17.2}, "no_field": "In LDA the band takes another way, or is too irregular for one.", "r²SCAN+rVV10": {"anions'_mean_travel_against_the_cations_A": 0.837, "effective_charge_of_an_anion_over_that_travel_e": -2.0, "images": {"charge_switched_uC_per_cm2": [0.0, 6.9, 15.2, 25.7, 37.7, 50.7, 64.9, 79.9, 94.8, 108.7, 120.1, 128.8, 136.5, 141.4, 145.4, 149.5], "energy_meV_per_formula_unit": [0.0, 8.1, 35.7, 82.2, 128.9, 159.9, 176.5, 180.5, 176.5, 163.4, 139.5, 117.5, 100.6, 74.1, 34.6, 17.3], "largest_force_left_eV_per_A": 0.05}}, "top": {"r²SCAN+rVV10": {"a_b_c_A": [5.329, 5.067, 5.086], "volume_per_cation_site_A3": 34.34, "by_element": {"La": {"coordination": 6.9, "bond_A": 2.407, "bader_charge_e": 2.14}, "Hf": {"coordination": 6.0, "bond_A": 2.113, "bader_charge_e": 2.7}, "Zr": {"coordination": 6.2, "bond_A": 2.142, "bader_charge_e": 2.67}, "Ti": {"coordination": 4.7, "bond_A": 1.888, "bader_charge_e": 2.29}, "O": {"coordination": 3.0, "bond_A": 2.113, "bader_charge_e": -1.34}}, "mean_anion_shifts_from_fluorite_A": {"tetragonal_along_a": 0.371, "polar_along_c": 0.653, "antipolar_along_c": 0.66}}, "gap_eV": {"r²SCAN+rVV10": 3.17, "HSE06": 4.34}}}}, "easiest_uniform_route": {"r²SCAN+rVV10": "with the layers changing roles", "r²SCAN": "with the layers changing roles", "PBEsol": "with the layers changing roles", "HSE06": "with the layers changing roles"}, "lowest_free_path_found": {"search": "PET-MAD relaxed 8 paths, towards 2 reversed states. The one that was kept, by its r²SCAN+rVV10 top, began as the route with the layers changing roles, taken as a moving front. It has 2 high summits in PET-MAD, of which r²SCAN+rVV10 refined 1.", "barrier_meV_per_formula_unit": {"r²SCAN+rVV10": 36.2, "r²SCAN": 38.9, "PBEsol": 36.1, "LDA": 33.7, "HSE06": 41.8}, "r²SCAN+rVV10": {"barrier_eV_per_cell": 1.16, "barrier_over_the_lowest_uniform_one": 0.89, "rows_of_oxygen_at_the_top": {"under a fifth of the way": 0, "on their way": 2, "over four fifths of the way": 14}}, "top": {"r²SCAN+rVV10": {"a_b_c_A": [5.252, 5.134, 5.127], "volume_per_cation_site_A3": 34.56, "by_element": {"La": {"coordination": 6.8, "bond_A": 2.404, "bader_charge_e": 2.14}, "Hf": {"coordination": 6.4, "bond_A": 2.122, "bader_charge_e": 2.72}, "Zr": {"coordination": 6.5, "bond_A": 2.144, "bader_charge_e": 2.68}, "Ti": {"coordination": 5.5, "bond_A": 1.976, "bader_charge_e": 2.34}, "O": {"coordination": 3.2, "bond_A": 2.133, "bader_charge_e": -1.34}}, "mean_anion_shifts_from_fluorite_A": {"tetragonal_along_a": 0.311, "polar_along_c": -0.217, "antipolar_along_c": 0.188}}, "gap_eV": {"r²SCAN+rVV10": 3.24, "HSE06": 4.45}}}, "changes": {"from": "Hf0.5Zr0.5O2, stress-free", "the barrier to uniform reversal with the layers changing roles, in meV per formula unit": "Not compared, as the two cases' bands pass by different structures halfway.", "the barrier to uniform reversal across the cation planes, in meV per formula unit": {"r²SCAN+rVV10": 32.3, "r²SCAN": 26.5, "PBEsol": 23.3, "LDA": 29.8, "HSE06": 18.5, "methods_agree_on_the_sign": "yes"}, "the barrier on the lowest free path found, in meV per formula unit": {"methods_agree_on_the_sign": "yes", "note": "The two paths lead to different reversed states, by different routes, which the methods can rank differently."}, "the polarisation that reverses across the cation planes, in μC/cm²": {"r²SCAN+rVV10": 7.4, "r²SCAN": 6.9, "PBEsol": 8.0, "LDA": 10.1, "methods_agree_on_the_sign": "yes"}}, "r²SCAN+rVV10_structure_at_the_top_with_the_layers_changing_roles": {"cell_A": [[10.504, 0.0, 0.0], [0.0, 10.268, 0.0], [0.0, 0.0, 10.253]], "fractional_positions": {"La": "0.9941 0.0041 0.0321; 0.4922 0.4886 0.5007; 0.4881 0.7495 0.7694; 0.7593 0.4861 0.2605", "Hf": "0.9996 0.9976 0.5317; 0.9972 0.2604 0.7720; 0.9960 0.5115 0.5262; 0.9917 0.7543 0.2795; 0.2517 0.2385 0.5385; 0.2506 0.7576 0.5240; 0.4895 0.2641 0.7827; 0.5151 0.4971 0.0266; 0.4898 0.7612 0.2743; 0.7364 0.9959 0.7714; 0.7559 0.2509 0.0046; 0.7630 0.2547 0.5226; 0.7589 0.7588 0.0221", "Zr": "0.0336 0.2650 0.2882; 0.0217 0.4862 0.0231; 0.9799 0.7516 0.7720; 0.2453 0.9977 0.2889; 0.2382 0.9888 0.7824; 0.2498 0.2415 0.0047; 0.2302 0.5163 0.7577; 0.2613 0.7642 0.0345; 0.5144 0.9949 0.0256; 0.5078 0.0095 0.5179; 0.7435 0.9922 0.2842; 0.7331 0.4971 0.7652; 0.7513 0.7551 0.5234", "Ti": "0.2351 0.5104 0.2746; 0.5024 0.2510 0.2587", "O": "0.1575 0.1272 0.1547; 0.1028 0.1216 0.4050; 0.1550 0.1187 0.6488; 0.1062 0.1387 0.8921; 0.1390 0.3755 0.1530; 0.1769 0.3735 0.3987; 0.0957 0.3784 0.6418; 0.1473 0.3763 0.8934; 0.1803 0.6032 0.1266; 0.0948 0.6052 0.3706; 0.1293 0.6323 0.6282; 0.0637 0.6065 0.8729; 0.1204 0.8579 0.1619; 0.1348 0.8730 0.4046; 0.0964 0.8771 0.6539; 0.1367 0.8663 0.9012; 0.4260 0.1587 0.1214; 0.3470 0.1506 0.3849; 0.4193 0.1481 0.6258; 0.3441 0.1389 0.8689; 0.3940 0.4024 0.2575; 0.3427 0.3729 0.6605; 0.3930 0.3711 0.9314; 0.4284 0.6586 0.1077; 0.3330 0.6436 0.3607; 0.3633 0.6285 0.6213; 0.3074 0.6430 0.8793; 0.3628 0.9019 0.1571; 0.3879 0.8828 0.4036; 0.3412 0.8935 0.6412; 0.3820 0.8986 0.9135; 0.7174 0.0905 0.1105; 0.5791 0.0999 0.3454; 0.6716 0.1110 0.6121; 0.5944 0.1176 0.8777; 0.6090 0.3422 0.1349; 0.6337 0.3373 0.3916; 0.6092 0.3576 0.6516; 0.6451 0.3601 0.8931; 0.6726 0.5985 0.0862; 0.5977 0.6256 0.3551; 0.6472 0.6209 0.6208; 0.5618 0.5672 0.8563; 0.6091 0.8632 0.1481; 0.6377 0.8691 0.3993; 0.6088 0.8879 0.6431; 0.6418 0.8763 0.9061; 0.8478 0.1390 0.3698; 0.9158 0.1495 0.6274; 0.8505 0.1387 0.8732; 0.8985 0.3160 0.1324; 0.9180 0.3784 0.3981; 0.8514 0.3927 0.6357; 0.8923 0.3901 0.8904; 0.9237 0.6272 0.1240; 0.8571 0.6447 0.3893; 0.8926 0.6410 0.6295; 0.8092 0.6539 0.8605; 0.8571 0.8645 0.1628; 0.8934 0.8891 0.4003; 0.8518 0.8903 0.6443; 0.8796 0.8806 0.8915"}}, "notes_on_the_results": {"doubts": ["On the route with the layers changing roles, in r²SCAN+rVV10 and LDA, an atom ends on another site than its own, as when it fills a vacancy. That hop is part of the route's energies and of the charge that it moves.", "On the route across the cation planes, in r²SCAN+rVV10, r²SCAN, PBEsol and LDA, an atom ends on another site than its own, as when it fills a vacancy. That hop is part of the route's energies and of the charge that it moves."]}, "run_times": ["tighter r²SCAN+rVV10 relaxations of the phases in our DFT code, 12 runs (94 atoms): 64 to 242 s each on 8 vCPUs (Intel Xeon).", "one route's r²SCAN+rVV10 relaxations and elastic bands in our DFT code, with starts and steps from PET-MAD, 3 runs (94 atoms): 1,321 to 2,473 s each on 8 vCPUs (Intel Xeon).", "a search for paths with PET-MAD, and its r²SCAN+rVV10 saddles in our DFT code, 2 runs (94 atoms): 989 to 1,555 s each on 16 vCPUs (AMD EPYC, Intel Xeon).", "r²SCAN+rVV10 single points in our DFT code, with a search for lower electronic states and Bader charges (94 atoms): 2,985 s on 8 vCPUs (Intel Xeon).", "the phases, bands and saddle relaxed again in r²SCAN, in our DFT code, with steps from PET-MAD (94 atoms): 3,606 s on 8 vCPUs (Intel Xeon).", "tighter r²SCAN relaxations of the phases in our DFT code (94 atoms): 277 s on 8 vCPUs (Intel Xeon).", "r²SCAN single points in our DFT code, with a search for lower electronic states (94 atoms): 1,013 s on 8 vCPUs (Intel Xeon).", "the phases, bands and saddle relaxed again in PBEsol, in our DFT code, with steps from PET-MAD (94 atoms): 3,985 s on 8 vCPUs (Intel Xeon).", "tighter PBEsol relaxations of the phases in our DFT code (94 atoms): 205 s on 8 vCPUs (Intel Xeon).", "PBEsol single points in our DFT code, with a search for lower electronic states (94 atoms): 307 s on 8 vCPUs (Intel Xeon).", "the phases, bands and saddle relaxed again in LDA, in our DFT code, with steps from PET-MAD (94 atoms): 4,515 s on 8 vCPUs (Intel Xeon).", "tighter LDA relaxations of the phases in our DFT code (94 atoms): 232 s on 8 vCPUs (Intel Xeon).", "LDA single points in our DFT code, with a search for lower electronic states (94 atoms): 909 s on 8 vCPUs (Intel Xeon).", "HSE06 single points in our DFT code, with a search for lower electronic states (94 atoms): 4,307 s on 16 vCPUs (Intel Xeon).", "r²SCAN+rVV10 single points in our DFT code, with a search for lower electronic states and Berry phases (94 atoms): 2,173 s on 8 vCPUs (AMD EPYC).", "r²SCAN single points in our DFT code, with a search for lower electronic states and Berry phases (94 atoms): 2,873 s on 8 vCPUs (Intel Xeon).", "PBEsol single points in our DFT code, with a search for lower electronic states and Berry phases (94 atoms): 412 s on 8 vCPUs (Intel Xeon).", "LDA single points in our DFT code, with a search for lower electronic states and Berry phases (94 atoms): 439 s on 8 vCPUs (Intel Xeon).", "r²SCAN+rVV10 single points in our DFT code, with a search for lower electronic states, 2 runs (94 atoms): 255 to 747 s each on 8 vCPUs (Intel Xeon)."]}